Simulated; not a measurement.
{"formula": "Na2Tl2CoF6", "space_group": "C2/m", "property": "relaxed structure and formation energy", "method": {"name": "r²SCAN+U (U = 2.3 eV on Co)", "program": "our DFT code", "known_error": "On oxides and halides with a U in our tests, it missed measured formation enthalpies by 0.03 eV per atom and volumes by 1% on average. Its competing phases and elements may have used any of our builds. Put on one zero, their energies agreed within 0.13 meV per atom in nine of ten, but about one magnetic run in fifty ended in another state."}, "notes": ["A learned potential took the relaxation's first steps, and DFT finished it. No distortion of lower symmetry was looked for, except any that an order of spins or orbitals brings, so the crystal may be unstable against one.", "The values with spin–orbit coupling rest on a further run, with no atom moved and the spins started along c. All the others leave it out. In our tests on six compounds, our DFT code and VASP differed by 0.01 eV per atom on average in the coupling's effect on the formation energy.", "The hull is built from a list of measured and predicted phases of these elements, in the same method. Most of those were relaxed by a learned potential and then loosely by DFT, which in a few left the potential's cell as it was.", "The energies of the metals with a U, and of O₂, F₂ and Cl₂, each have a shift that is fitted to measured formation enthalpies.", "In our tests on fluorides of Cr and Co, the method favoured the metal's higher valence by about 0.2 eV per metal atom, which bears on the energy above the hull.", "A label such as F1 counts that element's sites, in the structure's order.", "The formation energy is relative to bcc Na, hcp Tl, Co's fitted energy and F₂'s fitted energy.", "Our list of phases has no other structure of this formula, so none was compared.", "In our tests on five chlorides and bromides, the gap in r²SCAN with a U was up to 1.5 eV too narrow. We have tested no fluoride, whose gap may be several eV too narrow.", "With spin–orbit coupling a gap in r²SCAN+U is usually too narrow, so it needn't be nearer the real one than the gap without.", "r²SCAN+U can choose the wrong magnetic order, or give one to a crystal that really has none."], "caution": "Some of these results are doubtful; see the notes after them.", "values": {"formation_energy_eV_per_atom": -2.375, "energy_above_hull_meV_per_atom": 51, "band_gap_eV": 2.4, "gap_is_direct": false, "least_direct_gap_eV": 2.6, "density_g_per_cm3": 5.84, "volume_Å3_per_atom": 16.24, "magnetic_order": "ferromagnetic", "kind_of_order_is_decided_in_this_method": false, "net_moment_μB_per_formula_unit": 3.0, "formation_energy_with_spin_orbit_eV_per_atom": -2.343, "band_gap_with_spin_orbit_eV": 2.23, "dimensions_of_bonding": 3, "is_polar": false, "nearest_neighbours_Å": {"Co–F": 2.06, "Na–F": 2.3, "Tl–F": 2.7}, "neighbours": {"Na": "6 F (2 at 2.30, 2 at 2.31 and 2 at 2.33 Å) [NaF₆ octahedron, angles 76 to 101°]", "Tl": "6 F (2 at 2.70, 2 at 2.73 and 2 at 2.84 Å) and 2 Tl at 3.27 Å", "Co": "6 F (4 at 2.06 and 2 at 2.08 Å) [CoF₆ octahedron, angles 86 to 94°]", "F1": "1 Co at 2.08 Å, 2 Na at 2.31 Å and 2 Tl at 2.70 Å", "F2": "1 Co at 2.06 Å, 2 Na at 2.30 and 2.33 Å and 2 Tl at 2.73 and 2.84 Å"}, "shortest_distances_of_other_pairs_Å": {"Na–Na": 3.17, "Na–Co": 3.32, "Na–Tl": 3.63, "Tl–Co": 3.68}, "lowest_mixture_of_other_formulas": [{"formula": "Tl2CoF4", "space_group": "I4/mmm", "share_of_atoms": 0.636, "formation_energy_eV_per_atom": -2.121, "structure_is_from": "the Materials Project"}, {"formula": "NaF", "space_group": "Fm-3m", "share_of_atoms": 0.364, "formation_energy_eV_per_atom": -2.962, "structure_is_from": "the Materials Project"}], "energy_above_that_mixture_meV_per_atom": 51}, "structure": {"cell": {"a": 5.853, "b": 9.81, "c": 6.511, "beta": 107.15}, "sites": [["Na", "4g", 0, 0.3383, 0], ["Tl", "4h", 0, 0.1751, 0.5], ["Co", "2a", 0, 0, 0], ["F", "4i", 0.2325, 0, 0.812], ["F", "8j", 0.2083, 0.1531, 0.177]], "relaxed_in": "r²SCAN+U (U = 2.3 eV on Co)", "before_relaxation": {"source": "a calculated one from the Alexandria database", "space_group": "C2/m", "cell": {"a": 5.964, "b": 10.006, "c": 6.597, "beta": 107.38}, "sites": [["Na", "4g", 0, 0.3383, 0], ["Tl", "4h", 0, 0.1751, 0.5], ["Co", "2a", 0, 0, 0], ["F", "4i", 0.2292, 0, 0.8113], ["F", "8j", 0.2067, 0.152, 0.1782]]}}, "notes_on_the_results": {"notes": ["Another state ties with parallel spins, which are shown by convention.", "The lowest orders that were compared lie within 1 meV per magnetic atom of each other, so in this method the crystal would order only below about 10 K, if at all, unless other pairs of spins couple more strongly.", "Through its 6 F, Na shares edges with 3 Na, 4 Tl and 3 Co, and corners with 4 Tl. Through its 6 F, Tl shares edges with 4 Na, 3 Tl and 2 Co, and corners with 4 Na and 2 Co. Through its 6 F, Co shares edges with 6 Na and 4 Tl, and corners with 4 Tl.", "The magnetic order is undecided, since the lowest states are too close to rank with confidence.", "The gap depends on the order: in r²SCAN+U and on the same k-points, another state, with opposed spins and no net moment, has a gap that is 0.09 eV wider.", "Occupations of the d shells' natural orbitals, out of 1 for each spin, with U = 2.3 eV on Co: Co, majority 1.00 × 5 and minority 1.00 × 2, 0.09, 0.08, 0.03.", "The electrons with a U may settle in several states, and this is the lowest that a search found in this cell.", "The band gap runs from the top of the valence bands at the zone-boundary point k = (0, 0, 0.5) in the minority spin to the bottom of the conduction bands at a point near k = (0.26, 1, −0.18) in the other. The least direct gap within one spin lies at a point near k = (0.27, 0.98, −0.23). Here k is in the reciprocal axes of the conventional cell."]}, "run_times": {"relaxation_and_ground_state": ["The learned potential PET-OMat, first guess at the structure, which DFT may not use (11 atoms): 12 s on 4 vCPUs (AMD EPYC).", "Our DFT code, r²SCAN+U single point, 16 runs: from 5 s (11 atoms, 32 k-points, light settings) to 26 s (11 atoms, 48 k-points, spin-polarised) on 4 vCPUs (Intel Xeon), summing to 3.9 min.", "Our DFT code, r²SCAN+U search for the lowest filling of the orbitals, 2 runs (11 atoms, 18 k-points, spin-polarised, light settings): 12 to 92 s each on 4 vCPUs (Intel Xeon).", "Our DFT code, r²SCAN+U relaxation, 4 runs (spin-polarised): from 13 s (11 atoms, 48 k-points, 6 steps) to 49 s (22 atoms, 120 k-points, 2 steps) on 16 vCPUs (Intel Xeon), summing to 1.8 min.", "Our DFT code, r²SCAN+U single point with band energies, 4 runs (11 atoms, 240 k-points, spin-polarised): from 13 s (bands at 10 k-points) to 20 s (bands at 36 k-points) on 16 vCPUs, summing to 64 s.", "Our DFT code, r²SCAN+U single point with band energies (11 atoms, 32 k-points, bands at 19 k-points, spin-polarised): 19 s on 4 vCPUs (Intel Xeon).", "Our DFT code, r²SCAN+U+SOC single point with band energies, 2 runs (11 atoms, 32 k-points): 18 s (bands at 19 k-points) and 27 s (with a search for the band edges over many further k-points) on 16 vCPUs (Intel Xeon).", "Together these used 82 vCPU-minutes."]}}